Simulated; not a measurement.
{"molecule": "SnCl3(NHtBu)", "what": "The cross section and rate for the ionisation of (tert-butylamido)trichlorotin by electrons, with its polarisability, in the gas", "formula": "C4H10Cl3NSn", "ligands": {"NHtBu": "tert-butylamido"}, "about": "Each species is calculated as one molecule in vacuum, in its lowest form found. Molecules are chosen to fill series, and some have never been made.", "series": ["The ions of MCl3(NHtBu), in the gas", "The ions of Sn(NHtBu)X3, in the gas", "The ions of SnCl3X, in the gas"], "method": {"structure": "The lowest form found of the neutral, a singlet, from starts that the learned potential OrbMol-v2 proposed. It was relaxed in ωB97X-D3(BJ), in PySCF.", "cross_section": "The binary-encounter-Bethe (BEB) model of Kim and Rudd (Phys. Rev. A 50, 3954), a formula with no fitted constant, on the binding and kinetic energies of Hartree–Fock orbitals from PySCF 2.15.1. Those are in def2-TZVP. The level with the largest share (97%) of the orbital that ωB97X-D3(BJ)'s ion lacks is moved to ωB97M-V's vertical ionisation energy, as is any that lies above that, and the others keep Hartree–Fock's energies, which are often too deep. The rates depend strongly on those levels, so they're rougher than the peak. It's the total over all the ions that a collision gives, but leaves out excitation followed by autoionisation. Orbitals of like energies are listed together. Atoms beyond Ne have that basis uncontracted, and SBKJC core potentials, after Huo and Kim (Chem. Phys. Lett. 319, 576). Ionisation from those cores is left out.", "on_G₀W₀'s_levels": "The same sum, on ωB97X-D3(BJ)'s orbitals in that basis, with their binding energies from PySCF's G₀W₀ (density-fitted, by analytic continuation), and with no level moved. Each estimates a band of the photoelectron spectrum, without spin–orbit coupling, though beyond about 20 eV a real band often breaks up into satellites. Levels that DFT puts deeper than 40 eV only keep DFT's energies, and are marked so. A level's make-up is Löwdin's, in the free atoms' orbitals.", "dipole_and_polarisability": "ωB97M-V without its VV10 term, in PySCF, with all electrons in x2c-TZVPPall and diffuse functions. The polarisability is the electronic part alone, from the dipole in small static fields."}, "checks_against_measurements": ["On 13 measured peak cross sections of main-group molecules (etchants, CO2 and halides of Si, Ga, Ge and Sn), BEB on Hartree–Fock's levels is off by a mean of 1.54 Å² (20.6%), and it misses the limits that were set beforehand (20% in values, 50% in their differences, and 85% of those with the right sign). Its mean signed error is -9.8%, and its largest is 3.71 Å². Its differences between related molecules are 38% off, and 10 of the 11 that are clearly not zero have the right sign. On those 13, BEB on G₀W₀'s levels is off by 22.7%, and misses the limits too. On 7 more (alcohols, oxides of nitrogen and C2H2), which are too few to judge, the two are off by 12.5% and 20.6%, or 16.1% and 19.5% with a rough value for SiMe4.", "The rates, and the cross sections away from the peak, aren't checked.", "On 240 measured photoelectron bands up to 20 eV, of 50 small closed-shell molecules with no metal (matched in order), G₀W₀ is off by a mean of 0.24 eV (1.6%) and at most 1.0 eV, which passes the limit of 3% that was set beforehand. On 58 measured first bands of closed shells, many with heavy atoms, G₀W₀ is off by a mean of 0.15 eV (1.3%) and at most 0.5 eV, which passes the limit of 3% that was set beforehand. Radicals' aren't checked.", "On 16 measured polarisabilities (of hydrides, halides, three metallocenes and OsO4), ωB97M-V is off by a mean of 0.31 Å³ (3.6%), which passes the limit of 6% that was set beforehand, as do its trends. It had no case like this one, so this counts as unchecked."], "vertical_ionisation_energy_eV": {"ωB97M-V": 9.36, "PBE0-D3(BJ)": 9.17, "r²SCAN-D4": 9.06, "B2GP-PLYP-D3(BJ)": 9.37}, "Hartree–Fock_orbitals_[binding_eV,kinetic_eV,electrons]": [[10.9, 41.8, 2, "moved to the ionisation energy"], [12.5, 32.2, 2], [12.7, 24.3, 6], [13.1, 23.1, 4], [13.5, 31.5, 4], [14.1, 27.3, 2], [14.5, 22.5, 2], [14.5, 25.9, 4], [14.8, 30.1, 2], [15.3, 26.5, 2], [15.7, 26.3, 2], [16.9, 25.7, 4], [17.9, 27.8, 2], [18.8, 23.8, 2], [21.1, 36.4, 2], [25.9, 34.6, 4], [28.4, 40.5, 2], [29.4, 14.6, 4], [30.1, 13.7, 2], [32.8, 42.7, 2], [306.0, 435.9, 8], [423.7, 601.9, 2]], "BEB_cross_section_Å²": {"10 eV": 0.0819, "12 eV": 0.352, "15 eV": 2.17, "20 eV": 7.74, "30 eV": 15.8, "50 eV": 22.7, "70 eV": 24.1, "100 eV": 23.4, "200 eV": 18.4, "500 eV": 10.7, "1000 eV": 6.44}, "its_peak": {"eV": 74, "Å²": 24.1}, "BEB_rate_coefficient_for_Maxwellian_electrons_m³_per_s": {"kT = 2 eV": {"value": 3.5e-16, "with_the_methods'_highest_and_lowest_ionisation_energies": [3.5e-16, 3.8e-16]}, "kT = 3 eV": {"value": 3.4e-15, "with_the_methods'_highest_and_lowest_ionisation_energies": [3.4e-15, 3.6e-15]}, "kT = 5 eV": {"value": 2.6e-14, "with_the_methods'_highest_and_lowest_ionisation_energies": [2.6e-14, 2.7e-14]}, "kT = 10 eV": {"value": 1.5e-13, "with_the_methods'_highest_and_lowest_ionisation_energies": [1.5e-13, 1.6e-13]}}, "on_G₀W₀'s_levels": {"G₀W₀_levels_[binding_eV,kinetic_eV,electrons,make-up]": [[9.7, 43.1, 2, "70% N 2p"], [11.7, 32.3, 2, "52% Cl 3p, 25% C 2p"], [11.9, 24.7, 6, "96% Cl 3p"], [12.3, 23.2, 4, "95% Cl 3p"], [12.6, 32.1, 4, "55% C 2p, 22% H 1s"], [13.2, 28.3, 2, "38% Cl 3p, 24% C 2p"], [13.7, 23.2, 4, "62% Cl 3p"], [13.7, 30.0, 4, "47% C 2p, 34% H 1s"], [14.4, 26.6, 2, "51% C 2p, 29% H 1s"], [14.7, 26.7, 2, "42% C 2p, 24% H 1s"], [15.7, 26.5, 4, "55% C 2p, 22% H 1s"], [16.5, 29.0, 2, "51% C 2p, 20% H 1s"], [17.3, 23.2, 2, "26% N 2p, 24% Cl 3p"], [19.0, 36.6, 2, "24% H 1s, 22% C 2s"], [22.8, 35.3, 4, "46% C 2s, 32% H 1s"], [24.6, 41.5, 2, "34% C 2s, 21% N 2s"], [24.9, 14.8, 4, "88% Cl 3s"], [25.6, 14.0, 2, "78% Cl 3s"], [27.9, 42.8, 2, "36% N 2s, 30% C 2s"], [280.0, 435.5, 8, "99% C 1s", "DFT's"], [392.5, 601.4, 2, "100% N 1s", "DFT's"]], "BEB_cross_section_Å²": {"10 eV": 0.0339, "12 eV": 0.34, "15 eV": 3.3, "20 eV": 9.78, "30 eV": 18.8, "50 eV": 25.9, "70 eV": 27.2, "100 eV": 26.2, "200 eV": 20.3, "500 eV": 11.7, "1000 eV": 7.03}, "its_peak": {"eV": 70, "Å²": 27.2}, "BEB_rate_coefficient_for_Maxwellian_electrons_m³_per_s": {"kT = 2 eV": 4.6e-16, "kT = 3 eV": 4.5e-15, "kT = 5 eV": 3.3e-14, "kT = 10 eV": 1.8e-13}, "agreement": "Its first level, at 9.70 eV, is 4% above ωB97M-V's vertical ionisation energy. Its peak is 13% above that on Hartree–Fock's levels, and its rate at kT = 3 eV is 31% above theirs."}, "in_ωB97M-V": {"dipole_moment_D": 3.43, "mean_polarisability_Å³": 20.3}, "atoms_in_ωB97X-D3(BJ)_Å": "Sn 0.000 0.000 0.000; Cl 0.926 0.056 -2.096; Cl -0.092 2.167 0.770; Cl -2.180 -0.666 -0.205; C 2.052 -0.219 3.060; C 1.105 -1.297 2.514; C 1.579 -2.689 2.951; C -0.321 -1.053 3.012; N 1.083 -1.287 1.036; H 2.087 -0.243 4.161; H 1.725 0.785 2.748; H 3.076 -0.379 2.685; H 1.625 -2.760 4.049; H 2.587 -2.897 2.556; H 0.896 -3.464 2.573; H -0.365 -1.124 4.108; H -1.017 -1.790 2.584; H -0.675 -0.040 2.747; H 2.005 -1.409 0.633", "run_times": ["ωB97X-D3(BJ) relaxations of a neutral species, with its vibrations, and its single points in four functionals and with spin–orbit coupling, and its ions at that structure, its Hartree–Fock orbitals and its dipole in small fields, in PySCF (19 atoms): 920 s on 16 vCPUs (Intel Xeon).", "ωB97X-D3(BJ) single points of a neutral and its cation, with the neutral's Hartree–Fock orbitals and G0W0 levels, in PySCF (19 atoms): 206 s on 16 vCPUs (Intel Xeon)."]}